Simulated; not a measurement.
{"formula": "Mg2HgZnSe4", "space_group": "I-42m", "property": "point defect", "of": {"defect": "Zn on Hg's site"}, "method": {"name": "HSE06 supercell at one k-point, with the atoms held where r²SCAN+rVV10 left them after a search in PBEsol, and corrected for its size", "program": "VASP 6.6.1, with our DFT code for the band gap and the permittivities, and pydefect 0.10.1 for the correction", "known_error": "This sort of defect wasn't checked systematically, but donors' levels deeper than 0.1 eV were 0.3 eV from measured ones on average, and anion vacancies' 0.5 eV."}, "notes": ["Charges from +2 to −2 were calculated, in a supercell of 48 atoms whose images lie 11.1 Å apart. There, at one mean-value k-point, away from Γ, VASP relaxed 17 defect structures with PBEsol, and then, with r²SCAN+rVV10, the best at each charge that the defect held. A relaxation stops, often at its first step in the second functional, once it is predicted to gain under 4 meV more in the first or 8 meV in the second, and that gain is counted. One that runs out of steps may have up to 50 meV left. The size correction (after Kumagai and Oba) uses a static permittivity of 9.8 to 10.1 by axis.", "An electron that might trap itself beside it wasn't sought. Only the nearest neighbours are listed, so longer bonds may be left out.", "The remaining notes are on the crystal's structure and ground state.", "The gap in r²SCAN+rVV10 is typically 20 to 30% too narrow, by our tests.", "With spin–orbit coupling a gap in r²SCAN+rVV10 is usually too narrow, so it needn't be nearer the real one than the gap without."], "values": {"host_band_gap_eV": 2.13, "stable_charges": [0], "transition_levels": []}, "structure": {"cell": {"a": 5.936, "c": 11.681}, "sites": [["Mg", "4d", 0, 0.5, 0.25], ["Hg", "2a", 0, 0, 0], ["Zn", "2b", 0, 0, 0.5], ["Se", "8i", 0.2338, 0.2338, 0.3747]], "relaxed_in": "r²SCAN+rVV10", "starting_structure": "a calculated one from the Alexandria database"}, "ground_state": {"method": "r²SCAN+rVV10", "program": "our DFT code", "energy_above_hull_meV_per_atom": 29, "magnetic_order": "none"}, "notes_on_the_results": {"notes": ["VASP then ran HSE06 on one of the defect's structures and on the perfect cell, with the atoms held. Those are the states that were stable in r²SCAN or might become so, and the hybrid hasn't tested any other charge. The valence-band top is the perfect cell's highest level, moved by r²SCAN's step from its k-point to the true top, and the gap of 2.1 eV is HSE06's by our DFT code. These values leave out spin–orbit coupling, which narrows the ground state's gap by 0.11 eV.", "The defect is neutral at every Fermi level, with no level found in the gap. No positive state was found to be stable in the gap. No negative state was found to be stable in the gap.", "Counting from the valence-band top, the study from r²SCAN+rVV10's energies, in the same gap, has no level in the gap.", "At a charge of 0, it has 4 Se at 2.50 Å, where Hg had 4 Se at 2.67 Å."]}, "run_times": {"this_property": ["Our DFT code, r²SCAN single point, 2 runs (8 atoms): 8 s (75 k-points) and 9 s (200 k-points) on 4 vCPUs (Intel Xeon 6975P-C).", "Our DFT code, r²SCAN single point with band energies, 3 runs (8 atoms): from 9 s (75 k-points, bands at 3 k-points) to 15 s (75 k-points, bands at 49 k-points) on 4 vCPUs, summing to 33 s.", "Our DFT code, HSE06 single point (8 atoms, 75 k-points): 30 s on 16 vCPUs (AMD EPYC).", "Our DFT code, r²SCAN DFPT Γ-point phonons, permittivity and Born charges with their ground state (8 atoms, 75 k-points, 7×7×7 k-mesh for the density and further k-points of its own for the field's response): 88 s on 4 vCPUs (AMD EPYC 9R45).", "pydefect, finite-size charge corrections, 16 runs: 2 to 4 s each on 4 vCPUs (AMD EPYC), summing to 40 s.", "Its runs, timed or not, include those on the perfect crystal, and the semilocal search for the defect's structures."]}}